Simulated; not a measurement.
{"formula": "AgFe3(CO3)4", "space_group": "R32", "property": "lattice thermal conductivity", "of": {"temperature_K": 300}, "method": {"name": "harmonic phonons by finite displacements in r²SCAN+U", "program": "Our DFT code for the forces and phonopy 4.13 for the interpolation, with our own scripts for the force constants and sums", "known_error": "In our tests of r²SCAN, 11 of 136 crystals with a measured structure had an imaginary mode, and in 7 crystals whose lowest mode was at 20i to 73i cm⁻¹, VASP's lay within 9 cm⁻¹ of it."}, "notes": ["Its magnetic state has less symmetry than its space group, as has any distortion that comes with it, which can split modes, and where it makes two kinds of one named point, the softer is listed.", "The electrons are smeared by 0.15 eV, which weakens any anomaly that comes from the Fermi surface.", "r²SCAN can invent an imaginary mode in a magnetic metal: in our test it gave a stable ferromagnet (hcp Co) a large one, in two programs.", "The k-points can move a metal's low modes far: in our tests a denser mesh raised one by half in one metal, and made a large imaginary one real in another.", "Wavevectors q are in the reciprocal axes of the conventional cell. After ≡ comes the shortest equivalent one.", "The remaining notes are on the crystal's structure and ground state.", "r²SCAN+U can choose the wrong magnetic order, or give one to a crystal that really has none."], "caution": "Some of these results are doubtful; see the notes after them.", "values": {"conductivity_W_per_m_K": null}, "structure": {"cell": {"a": 9.571, "c": 7.894}, "sites": [["Ag", "3a", 0, 0, 0], ["Fe", "9d", 0.5423, 0, 0], ["C", "3b", 0, 0, 0.5], ["C", "9e", 0.4565, 0, 0.5], ["O", "9e", 0.5925, 0, 0.5], ["O", "9e", 0.8659, 0, 0.5], ["O", "18f", 0.0071, 0.2075, 0.1913]], "relaxed_in": "r²SCAN+U (U = 2.5 eV on Fe)", "starting_structure": "a calculated one from the Alexandria database"}, "ground_state": {"method": "r²SCAN+U", "program": "our DFT code", "energy_above_hull_meV_per_atom": 28, "magnetic_order": "antiferromagnetic"}, "notes_on_the_results": {"notes": ["No conductivity was calculated, since the Boltzmann equation needs every phonon to be real.", "The imaginary modes weren't calculated again with more k-points, although too few can make one where the bands are steep.", "There are imaginary modes at 5 of the 6 wavevectors that were calculated. The lowest calculated mode is 552i cm⁻¹ at q = (0, 0, 3/2) ≡ (0, 1, 1/2). It has 83% of its kinetic energy on O and 17% on Fe. O moves furthest. So the crystal, as calculated, would distort at 0 K. But the noise in the force constants is put at 0.10 eV/Å², far above the usual. With a Hubbard U that can mean that the slightest shifts rearrange the electrons, so that the forces aren't proportional to them. The size of that frequency then means little.", "With a Hubbard U, so large an imaginary mode, beside unusually noisy force constants, may mean that the electrons' calculated state is itself unstable, or nearly so, to an order of charges or orbitals that its cell or symmetry leaves out. It then doesn't show that the real crystal distorts. So none of its frequencies counts as a value.", "The remaining notes are on the crystal's structure and ground state.", "The ground state's Fermi level lies about 0.2 eV above a gap of about 0.6 eV, with 4 electrons between them for every 40 atoms, and less than 0.1 eV below a gap of about 2.1 eV, with 2 holes between them for every 40 atoms. A functional without exact exchange, or a high symmetry, can spread out a carrier that the real crystal traps.", "The crystal comes out as a metal with its U, which suits insulators: a U favours moments, and an order of charges or orbitals that would open a gap can be missed."]}, "run_times": {"this_property": ["Our DFT code, r²SCAN+U single point, 282 runs (spin-polarised): from 1.7 min (40 atoms, 96 k-points) to 28 min (80 atoms, 48 k-points) on 16 vCPUs, summing to 42 h.", "phonopy, phonon spectrum and thermal properties from given force constants (20 atoms): 2 s on 4 vCPUs (AMD EPYC).", "phonopy, phonon density of states from given force constants (20 atoms): 2 s on 4 vCPUs (AMD EPYC).", "Together these used 672 vCPU-hours."]}}